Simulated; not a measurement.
{"formula": "Li4MnPu3Se8", "space_group": "R-3m", "property": "magnetic ground state among collinear orders", "method": {"name": "r²SCAN", "program": "dft", "known_error": "On compounds of Ce, Yb and the actinides in our tests, it told rightly whether a magnet has a net moment or is an antiferromagnet in 29 of 41, and gave moments to 30 of 43 that have no magnetic order."}, "notes": ["The moments are spins alone, and a site's is that within a sphere whose radius is about 0.4 of its atom's shortest bond.", "A label such as Se1 counts that element's sites, in the structure's order.", "The values with spin–orbit coupling rest on a further run, with no atom moved and the spins started along c. All the others leave it out. A small change in an actinide's spin doesn't show that the coupling matters little.", "The polarisation is averaged over about 0.1 eV.", "A partly filled 5f shell has several states in r²SCAN, and a calculation can end in one that is up to 0.1 eV per atom above the lowest, with another gap and another ranking of the magnetic orders.", "The moments on plutonium are the spins alone, without the orbital moment, which opposes the spin and is usually as large or larger. The real moments on plutonium, and their order, may be quite different, or they may vanish. With five 5f electrons plutonium's real moment is about 1 μB at most, and with six it is zero, so a larger spin here doesn't mean a larger real moment.", "Without a U, r²SCAN can turn an insulating sulfide or selenide with moments into a metal, as r²SCAN did GaV₄S₈ in our tests, though most such metals had no gap in HSE06 either.", "r²SCAN can give a metal moments that are too large, or that the real one lacks, and can choose the wrong order."], "caution": "Some of these results are doubtful; see the notes after them.", "values": {"magnetic_order": "ferromagnetic", "kind_of_order_is_decided_in_this_method": false, "net_moment_μB_per_formula_unit": 19.0, "magnetisation_T": 0.6, "site_moments_μB": {"Mn": 4.46, "Pu": 4.63, "Se1": -0.09, "Se2": -0.05}, "spin_polarisation_at_fermi_level_percent": 100, "whole_band_gap_of_the_insulating_spin_eV": 2.68, "with_spin_orbit": {"sizes_of_spin_moments_μB": {"Mn": 4.46, "Pu": 4.44}, "net_spin_moment_μB_per_formula_unit": 18.56}, "without_it_on_the_same_k_points": {"sizes_of_spin_moments_μB": {"Mn": 4.46, "Pu": 4.63}, "net_spin_moment_μB_per_formula_unit": 19.0}, "list_of_orders": [{"order": "parallel spins", "energy_meV_per_magnetic_atom": 0}, {"order": "spins opposed in none of the Mn–Pu pairs at 4.07 Å and all at 6.86 Å", "energy_meV_per_magnetic_atom": 0.7}, {"order": "spins opposed in all of the Mn–Pu pairs at 4.07 Å and none at 6.86 Å", "energy_meV_per_magnetic_atom": 1.3}, {"order": "Mn opposed to Pu (spins opposed in all of the Mn–Pu pairs at 4.07 Å and all at 6.86 Å)", "energy_meV_per_magnetic_atom": 2.7}]}, "structure": {"cell": {"a": 8.146, "c": 19.332}, "sites": [["Li", "3a", 0, 0, 0], ["Li", "9e", 0.5, 0, 0], ["Mn", "3b", 0, 0, 0.5], ["Pu", "9d", 0.5, 0, 0.5], ["Se", "6c", 0, 0, 0.2534], ["Se", "18h", 0.161, 0.839, 0.5823]], "relaxed_in": "r²SCAN", "starting_structure": "a calculated one from the Alexandria database"}, "ground_state": {"method": "r²SCAN", "program": "dft", "energy_above_hull_meV_per_atom": 7}, "notes_on_the_results": {"notes": ["By their coarse meshes of k-points, the list's energies can be several meV off.", "The magnetic order is undecided, since the lowest states are too close to rank with confidence. One of them has opposed spins and no net moment, and the values are for another.", "This is the lowest state found from 12 collinear starts. The list's distances and energies, per Mn or Pu atom, are from rougher runs with fewer k-points, on the structure relaxed from parallel spins. With the full k-points, and relaxed only where that promised a gain, the best other state lies 0.8 meV per Mn or Pu atom higher. The list leaves out further states, from +23 up.", "The ground state's Fermi level lies less than 0.1 eV below a gap of about 0.3 eV, with 1 hole between them for every 16 atoms. It is a half-metal, with its gap in the minority spin. r²SCAN puts the filled 5f levels of plutonium too high and the empty ones too low, which can close a gap, and then makes its magnetic order and spin polarisation unreliable.", "Spin–orbit coupling takes the ground state's density of states at the Fermi level from 0.53 to 0.31 per eV per atom. So large a change may come from a sharp peak, and is then unreliable."]}}